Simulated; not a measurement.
{"formula": "LiGdF4", "space_group": "I4_1/a", "property": "relaxed structure and ground state", "method": {"name": "r²SCAN0", "program": "dft", "in_general": "The crystal is relaxed with density functional theory in a plane-wave PAW code, using r²SCAN0, a hybrid of r²SCAN with a quarter of exact exchange, with spin. DFT starts from a learned potential's guess (PET-MAD or PET-OMat) where that lies near the starting structure, and from the starting structure too where the guess goes far. A few collinear magnetic orders are tried wherever a moment survives, and the relaxation keeps the starting symmetry unless such an order lowers it. All this is at 0 K, for perfectly ordered crystals, without zero-point energy, spin–orbit coupling, a Hubbard U or long-range dispersion forces. Here r²SCAN relaxes each crystal first and searches its magnetic orders. r²SCAN0 then relaxes it again on a coarser k-mesh, and its energy is corrected to the usual mesh by the change that r²SCAN shows between the two. In HSE06, where we tested it, that leaves an error of about 2 meV per atom in an insulator, and up to 20 in a metal. Where both functionals give a crystal no moments and a gap of over 0.15 eV, and r²SCAN shows that the coarser mesh displaces its structure, that is corrected in the same way."}, "values": {"volume_Å3_per_atom": 12.24, "density_g_per_cm3": 5.43, "formation_energy_eV_per_atom": -4.092, "band_gap_eV": 11.37, "least_direct_gap_eV": 11.37, "magnetic_order": "antiferromagnetic", "net_spin_moment_μB_per_formula_unit": 0.0, "largest_atomic_spin_moment_μB": 6.9}, "structure": {"origin_choice": 2, "cell": {"a": 5.182, "c": 10.942}, "sites": [["Li", "4a", 0, 0.25, 0.125], ["Gd", "4b", 0, 0.25, 0.625], ["F", "16f", 0.159, 0.0283, 0.7946]], "relaxed_in": "r²SCAN0", "starting_structure": "a calculated one, made by putting other elements into a structure from the Materials Project or the Crystallography Open Database and relaxing it with the learned potential PET-OMat", "before_relaxation": {"space_group": "I4_1/a", "origin_choice": 2, "cell": {"a": 5.285, "c": 11.048}, "sites": [["Li", "4a", 0, 0.25, 0.125], ["Gd", "4b", 0, 0.25, 0.625], ["F", "16f", 0.1624, 0.0298, 0.7948]]}}, "notes_on_the_results": {"notes": ["Relaxed LiGdF₄: space group I4_1/a, 12 atoms in the primitive cell, 12.24 Å³ per atom, 5.43 g/cm³", "Neighbours: Li has 4 F at 1.88 Å [LiF₄ tetrahedron, angles 103 to 124°]. Gd has 8 F (4 at 2.28 and 4 at 2.33 Å) [GdF₈ triangular dodecahedron]. F has 1 Li at 1.88 Å and 2 Gd at 2.28 and 2.33 Å. The shortest Li–Gd distance is 3.66 Å, Li–Li 3.77 Å and Gd–Gd 3.77 Å.", "Formation energy: −4.092 eV per atom, from bcc Li (space group Im-3m), hcp Gd (space group P6_3/mmc, antiferromagnetic in the lowest state that our search found in r²SCAN0, unlike the real metal) and F₂ molecules.", "Magnetism: antiferromagnetic, with no net moment. Spins are opposed in all of the Gd–Gd pairs at 3.77 Å and in none at 5.18 Å. The spins form alternating (001) layers, 2.7 Å apart. The moments within atomic spheres, whose radii are about 0.4 of each atom's shortest bond and so grow with it, are Gd ±6.90 μB. r²SCAN searched the magnetic orders from six collinear starts, and its best with opposed spins was then relaxed in r²SCAN0, as were parallel spins. In r²SCAN0 it lies 0.3 meV per Gd below them, which is too little to rank them. In r²SCAN itself, the best order with opposed spins lies 0.4 meV per Gd below parallel spins.", "r²SCAN had relaxed the crystal to 12.38 Å³ per atom.", "Band gap (r²SCAN0): 11.37 eV, direct, at Γ. On this structure r²SCAN's gap is 6.60 eV, and direct, at a point near k = (0.23, 0.3, 1). Here k is in the reciprocal axes of the conventional cell."]}, "run_times": {"this_calculation": ["r²SCAN single point, 11 runs (spin-polarised): from 9 s (12 atoms, 36 k-points, light settings) to 34 s (12 atoms, 245 k-points) on 4 vCPUs (Intel Xeon), summing to 3.3 min.", "r²SCAN single point, 3 runs (24 atoms, 32 k-points, spin-polarised, light settings): 5 to 9 s each on 16 vCPUs (AMD EPYC), summing to 21 s.", "r²SCAN relaxation (12 atoms, 75 k-points, spin-polarised, 5 steps): 8 s on 16 vCPUs (AMD EPYC).", "r²SCAN0 single point, 2 runs (12 atoms, 3×3×3 k-mesh, spin-polarised): 14 to 16 s each on 16 vCPUs (AMD EPYC).", "PBEsol+U single point, 2 runs (12 atoms, 16 k-points, spin-polarised): 6 to 7 s each on 4 vCPUs (Intel Xeon).", "r²SCAN0 single point, 2 runs (12 atoms, 3×3×3 k-mesh, spin-polarised): 20 to 52 s each on 16 vCPUs (AMD EPYC).", "r²SCAN0 relaxation, 2 runs (12 atoms, 3×3×3 k-mesh, spin-polarised, 5 steps): 24 to 40 s each on 16 vCPUs (AMD EPYC).", "r²SCAN single point with band energies, 2 runs (12 atoms, 245 k-points, spin-polarised): 9 s (bands at 36 k-points) and 15 s (bands at 82 k-points) on 16 vCPUs (AMD EPYC).", "r²SCAN0 single point with band energies (12 atoms, 32 k-points, bands at 3 k-points, spin-polarised): 25 s on 16 vCPUs (AMD EPYC).", "Together these used 79 vCPU-minutes."]}}